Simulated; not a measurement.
{"material": "P4₂/mnm MoO₂(100) on Fm-3m ZrN(100)", "family": "joints between two conductors", "design": {"substrate": "ZrN", "film": "MoO2 P4_2/mnm", "fit": 1}, "method": "One abrupt interface between two stoichiometric slabs in vacuum, at 0 K, with the film strained to the substrate. Indices are on the axes of each space group's standard setting. Each crystal was relaxed beforehand in r²SCAN+rVV10 in VASP. The learned potential PET-MAD ranked its faces and endings, and with D3 chose the arrangement, and but for magnetic metals and some other magnets set the film's thinning and inner displacements and each slab's far face, which DFT holds as they are. r²SCAN+rVV10 in our DFT code (PAW, 480 eV, dipole correction) relaxed up to 6 Å on each side of the interface, and the same atoms of each slab alone, for up to three pairs of endings. The values are those of the pair with the highest work of separation less the cost of its two cuts, which is the potential's less what the bare slabs gain in DFT.", "check_against_measurements": {"summary": "The works were compared with published values for 30 pairs. The 6 pairs of solid elements, whose values rest on estimated surface energies, were 0.27 J/m² off (root mean square), but the 24 of a metal on a carbide, nitride or boride, mostly measured as liquid drops and then raised by 28% (the median by which the solid metals' calculated surface energies exceed their liquids' measured surface tensions), were 1.3 J/m² too high on average, and their differences hardly beat predicting none (1.15 against 1.26 J/m²). The work functions of 41 faces, nearly all of elements, were 0.31 eV off, and 0.11 eV too low on average. Works between other compounds, and the distance, are unchecked. About a fifth of the library was added after this comparison: most of its magnets, ordered alloys and semimetals, every crystal of over 24 atoms, and those with Pr, Nd or a noble gas.", "properties": {"work of separation": {"bar": "missed, with an error in a change of 1.18 J/m², against a bar of 0.45 and 1.44 for predicting no change", "least_change_taken_as_resolved": "1.45 J/m²"}, "contact potential": {"bar": "missed, with an error in a change of 0.41 eV, against a bar of 0.30 and 0.82 for predicting no change", "least_change_taken_as_resolved": "0.45 eV"}}}, "warnings": ["MoO₂ is taken to have no magnetic order, and so has no spin here, whether or not r²SCAN would give it a moment.", "Nothing tests how far the two crystals would react in time, or whether this interface could be grown. Other faces, endings or oxygen contents can give very different values."], "caution": "Some of these results are doubtful; see the notes after them.", "substrate": {"formula": "ZrN", "space_group": "Fm-3m", "lattice_lengths_A": [4.58, 4.58, 4.58], "face": "(100)", "cells_in_the_ending": 1, "outer_planes_before_relaxing": "ZrN, ZrN at 2.3 Å", "on_the_relaxed_bare_face": "each element's outermost atom lies at a depth of 0.0 Å for N and 0.2 Å for Zr", "bare_work_function_eV": 2.14}, "film": {"formula": "MoO2", "space_group": "P4_2/mnm", "lattice_lengths_A": [4.912, 4.912, 2.706], "face": "(100)", "cells_in_the_ending": 1, "outer_planes_before_relaxing": "O, Mo at 1.1 Å, O at 2.1 Å, O at 2.5 Å", "on_the_relaxed_bare_face": "each element's outermost atom lies at a depth of 0.0 Å for O and 1.3 Å for Mo", "note": "The lattice lengths are the unstrained crystal's, and the bare levels the strained film's.", "bare_work_function_eV": 6.2}, "fit": "5 cells of MoO₂(100) on 6 of ZrN(100), with [01-2] along [01-3], in 62.9 Å² and 147 atoms; the film is strained by −0.5% and −4.8% in the plane and +3.3% along its normal", "values": {"work_of_separation_J_per_m2": 2.19, "shortest_distance_across_A": 2.05, "contact_potential_eV": 4.06}, "standard_errors": {}, "definitions": {"work_of_separation_J_per_m2": "The energy to part the interface into two relaxed slabs, with the film still strained.", "shortest_distance_across_A": "The shortest distance between an atom of the substrate and one of the film.", "contact_potential_eV": "The film's work function less the substrate's, on the bare faces that join."}, "search": ["the learned potential PET-MAD, with D3's dispersion, relaxed 32 placings, and has a work of separation of 1.78 J/m² for this one", "ZrN ends, before relaxing and in one cell of its face, in ZrN, ZrN at 2.3 Å", "MoO₂ ends, before relaxing and in one cell of its face, in O, Mo at 1.1 Å, O at 2.1 Å, O at 2.5 Å"], "other_endings": [], "bonding": "shortest distance across 2.05 Å (O–Zr, the film's atom first); contacts within 1.17 times their covalent radii and 0.7 Å of both atoms' shortest: O–Zr 7.9 per nm² at 2.05–2.15 Å", "structure": {"cell_A": [[3.239, 6.477, 0.0], [-6.477, 6.477, 0.0], [0.0, 0.0, 40.32]], "symbols": "Zr N Zr N Zr N Zr N Zr N Zr N Zr N Zr N Zr N Zr N Zr N Zr N Zr N Zr N Zr N Zr N Zr N Zr N Zr N Zr N Zr N Zr N Zr N Zr N Zr N Zr N Zr N Zr N Zr N Zr N Zr N Zr N Zr N Zr N Zr N Zr N O Mo O O Mo O O Mo O O Mo O O Mo O O Mo O O Mo O O Mo O O Mo O O Mo O O Mo O O Mo O O Mo O O Mo O O Mo O O Mo O O Mo O O Mo O O Mo O O Mo O O Mo O O Mo O O Mo O O Mo O O Mo O", "substrate_atoms": 72, "positions_from_the_learned_potential_A": [[-1.62, 4.86, 7.16], [-3.23, 6.48, 6.95], [-0.0, 9.71, 9.34], [-1.62, 4.86, 9.31], [-1.62, 4.86, 11.62], [-0.0, 3.24, 11.62], [-3.24, 3.24, 13.91], [-1.62, 4.86, 13.91], [-1.62, 4.84, 16.18], [-3.23, 3.25, 16.27], [-3.22, 3.26, 18.61], [-1.58, 4.89, 18.4], [-1.62, 8.1, 7.16], [-3.23, 9.72, 6.95], [-3.24, 6.48, 9.34], [-1.62, 8.1, 9.31], [-1.62, 8.1, 11.62], [-0.0, 6.48, 11.62], [-3.24, 6.48, 13.91], [-1.62, 8.1, 13.91], [-1.62, 8.12, 16.19], [-3.24, 6.48, 16.22], [-3.24, 6.48, 18.47], [-1.58, 8.12, 18.46], [-4.86, 4.86, 7.16], [-6.47, 6.48, 6.95], [-3.24, 9.71, 9.34], [-4.86, 4.86, 9.31], [-1.62, 11.34, 11.62], [-0.0, 9.72, 11.62], [-3.24, 9.72, 13.91], [-1.62, 11.34, 13.91], [-1.63, 11.34, 16.2], [-3.24, 9.71, 16.25], [-3.23, 9.7, 18.55], [-1.63, 11.33, 18.44], [-4.86, 8.1, 7.16], [0.0, 3.24, 6.95], [-3.24, 12.95, 9.34], [-4.86, 8.1, 9.31], [-4.86, 8.1, 11.62], [-3.24, 6.48, 11.62], [0.0, 0.0, 13.91], [-4.86, 8.1, 13.91], [-4.89, 8.09, 16.21], [3.23, 6.47, 16.29], [3.22, 6.44, 18.73], [-4.9, 8.07, 18.46], [1.62, 4.86, 7.16], [0.0, 6.48, 6.95], [-0.0, 3.24, 9.34], [1.62, 4.86, 9.31], [1.62, 4.86, 11.62], [-3.24, 9.72, 11.62], [-0.0, 3.24, 13.91], [1.62, 4.86, 13.91], [1.63, 4.84, 16.21], [0.0, 3.24, 16.27], [-0.02, 3.23, 18.72], [1.6, 4.83, 18.46], [-1.62, 1.62, 7.16], [-3.23, 3.24, 6.95], [-0.0, 6.48, 9.34], [-1.62, 1.62, 9.31], [1.62, 8.1, 11.62], [-3.24, 12.95, 11.62], [-0.0, 6.48, 13.91], [1.62, 8.1, 13.91], [-1.6, 1.63, 16.2], [0.01, 6.48, 16.26], [-0.01, 6.49, 18.4], [-1.62, 1.62, 18.42], [-2.57, 4.14, 33.37], [-2.68, 5.48, 32.02], [-2.52, 9.66, 31.16], [-3.89, 5.12, 30.66], [-1.37, 10.03, 29.52], [-2.76, 11.05, 28.51], [-3.39, 3.92, 28.1], [-2.68, 5.48, 27.02], [-2.62, 9.65, 25.94], [-3.94, 5.08, 25.54], [-1.37, 9.95, 24.52], [-2.74, 11.06, 23.44], [-3.39, 3.9, 23.1], [-2.79, 5.39, 22.03], [-3.3, 9.51, 20.67], [1.32, 8.02, 33.37], [-2.04, 2.89, 32.02], [-1.87, 7.07, 31.16], [-0.0, 9.01, 30.66], [-0.72, 7.44, 29.52], [-2.11, 8.46, 28.51], [0.49, 7.8, 28.1], [-2.03, 2.89, 27.02], [-1.96, 7.05, 25.95], [0.0, 8.97, 25.54], [-0.71, 7.38, 24.47], [-2.06, 8.4, 23.28], [0.49, 7.86, 22.84], [-1.83, 2.94, 21.96], [-3.08, 6.69, 20.53], [1.97, 5.43, 33.37], [1.85, 6.77, 32.02], [-1.23, 4.48, 31.16], [0.65, 6.42, 30.66], [-0.08, 4.85, 29.52], [-1.46, 5.87, 28.51], [1.14, 5.21, 28.1], [1.85, 6.78, 27.02], [-1.3, 4.49, 25.97], [0.68, 6.43, 25.52], [-0.15, 4.94, 24.52], [-1.47, 5.85, 23.33], [1.03, 5.19, 22.87], [1.89, 6.7, 22.01], [-2.98, 3.85, 20.61], [-3.86, 9.32, 33.37], [-3.98, 10.66, 32.02], [-0.58, 1.89, 31.16], [1.29, 3.83, 30.66], [0.57, 2.26, 29.52], [-0.81, 3.28, 28.51], [-4.69, 9.1, 28.1], [-3.98, 10.67, 27.02], [-0.64, 1.86, 25.96], [1.25, 3.81, 25.46], [0.59, 2.14, 24.5], [-0.77, 3.3, 23.49], [-4.66, 9.1, 22.89], [-3.91, 10.82, 22.03], [-0.39, 3.02, 20.69], [-3.21, 6.73, 33.37], [-3.33, 8.07, 32.02], [-3.17, 12.25, 31.16], [-4.54, 7.71, 30.66], [-5.26, 6.14, 29.52], [-0.17, 0.68, 28.51], [-4.04, 6.51, 28.1], [-3.33, 8.07, 27.02], [-3.25, 12.24, 26.0], [-4.51, 7.72, 25.55], [-5.3, 6.2, 24.55], [-0.19, 0.66, 23.37], [-4.12, 6.48, 22.98], [-3.31, 7.95, 22.02], [-3.24, 12.37, 20.74]], "relaxed_positions_A": [[-1.62, 4.86, 7.16], [-3.23, 6.48, 6.95], [-0.0, 9.71, 9.34], [-1.62, 4.86, 9.31], [-1.62, 4.86, 11.62], [0.0, 3.24, 11.62], [-3.24, 3.24, 13.91], [-1.62, 4.86, 13.91], [-1.61, 4.83, 16.18], [-3.24, 3.24, 16.31], [-3.24, 3.29, 18.63], [-1.56, 4.88, 18.38], [-1.62, 8.1, 7.16], [-3.23, 9.72, 6.95], [-3.24, 6.48, 9.34], [-1.62, 8.1, 9.31], [-1.62, 8.1, 11.62], [0.0, 6.48, 11.62], [-3.24, 6.48, 13.91], [-1.62, 8.1, 13.91], [-1.62, 8.11, 16.18], [-3.23, 6.49, 16.28], [-3.23, 6.49, 18.56], [-1.57, 8.12, 18.42], [-4.86, 4.86, 7.16], [-6.47, 6.48, 6.95], [-3.24, 9.71, 9.34], [-4.86, 4.86, 9.31], [-1.62, 11.34, 11.62], [0.0, 9.72, 11.62], [-3.24, 9.72, 13.91], [-1.62, 11.34, 13.91], [-1.62, 11.35, 16.18], [-3.24, 9.72, 16.24], [-3.23, 9.71, 18.5], [-1.61, 11.36, 18.41], [-4.86, 8.1, 7.16], [0.0, 3.24, 6.95], [-3.24, 12.95, 9.34], [-4.86, 8.1, 9.31], [-4.86, 8.1, 11.62], [-3.24, 6.48, 11.62], [0.0, 0.0, 13.91], [-4.86, 8.1, 13.91], [-4.89, 8.1, 16.19], [3.23, 6.47, 16.29], [3.25, 6.45, 18.63], [-4.9, 8.1, 18.43], [1.62, 4.86, 7.16], [0.0, 6.48, 6.95], [-0.0, 3.24, 9.34], [1.62, 4.86, 9.31], [1.62, 4.86, 11.62], [-3.24, 9.72, 11.62], [0.0, 3.24, 13.91], [1.62, 4.86, 13.91], [1.61, 4.84, 16.2], [-0.0, 3.23, 16.28], [-0.02, 3.18, 18.79], [1.57, 4.82, 18.45], [-1.62, 1.62, 7.16], [-3.23, 3.24, 6.95], [-0.0, 6.48, 9.34], [-1.62, 1.62, 9.31], [1.62, 8.1, 11.62], [-3.24, 12.95, 11.62], [0.0, 6.48, 13.91], [1.62, 8.1, 13.91], [-1.6, 1.63, 16.19], [0.0, 6.48, 16.28], [-0.01, 6.48, 18.43], [-1.65, 1.6, 18.43], [-2.5, 4.49, 33.34], [-2.62, 5.84, 31.99], [-2.45, 10.02, 31.13], [-3.82, 5.48, 30.63], [-1.3, 10.39, 29.49], [-2.69, 11.41, 28.48], [-3.33, 4.27, 28.07], [-2.61, 5.84, 26.99], [-2.56, 10.0, 25.92], [-3.86, 5.47, 25.54], [-1.32, 10.4, 24.5], [-2.64, 11.37, 23.32], [-3.28, 4.26, 23.06], [-2.69, 5.78, 21.94], [-3.07, 9.83, 20.55], [1.39, 8.38, 33.34], [-1.97, 3.24, 31.99], [-1.81, 7.43, 31.13], [0.06, 9.37, 30.63], [-0.66, 7.8, 29.49], [-2.04, 8.82, 28.48], [0.56, 8.16, 28.07], [-1.97, 3.25, 26.99], [-1.91, 7.39, 25.92], [0.02, 9.32, 25.52], [-0.67, 7.7, 24.45], [-2.0, 8.79, 23.35], [0.58, 8.18, 22.98], [-1.93, 3.21, 22.01], [-3.26, 7.07, 20.55], [2.03, 5.79, 33.34], [1.92, 7.13, 31.99], [-1.16, 4.84, 31.13], [0.71, 6.77, 30.63], [-0.01, 5.2, 29.49], [-1.4, 6.22, 28.48], [1.21, 5.57, 28.07], [1.92, 7.14, 26.99], [-1.25, 4.84, 25.9], [0.73, 6.78, 25.53], [-0.02, 5.31, 24.4], [-1.37, 6.21, 23.23], [1.24, 5.64, 22.76], [2.03, 7.36, 21.89], [-2.86, 4.17, 20.56], [-3.79, 9.68, 33.34], [-3.91, 11.02, 31.99], [-0.51, 2.25, 31.13], [1.36, 4.18, 30.63], [0.64, 2.61, 29.49], [-0.75, 3.63, 28.48], [-4.62, 9.46, 28.07], [-3.91, 11.02, 26.99], [-0.6, 2.22, 25.95], [1.31, 4.19, 25.48], [0.62, 2.53, 24.51], [-0.65, 3.66, 23.41], [-4.6, 9.46, 23.04], [-3.82, 10.97, 21.99], [-0.39, 2.62, 20.73], [-3.15, 7.08, 33.34], [-3.26, 8.43, 31.99], [-3.1, 12.61, 31.13], [-4.47, 8.07, 30.63], [-5.19, 6.5, 29.49], [-0.1, 1.04, 28.48], [-3.98, 6.86, 28.07], [-3.26, 8.43, 26.99], [-3.19, 12.59, 25.94], [-4.48, 8.05, 25.56], [-5.2, 6.53, 24.49], [-0.08, 1.07, 23.34], [-3.96, 6.86, 23.0], [-3.3, 8.46, 22.0], [-3.5, 12.56, 20.66]], "largest_force_eV_per_A": 0.06}, "notes_on_the_results": {"warnings": ["The joined cell has rearranged, moving an atom of O in MoO₂ by 1.7 Å, and another search could end elsewhere."]}, "run_times": ["structure search with the learned potential PET-MAD and D3 (147 atoms): 217 s on 16 vCPUs (Intel Xeon).", "r²SCAN+rVV10 relaxation of a slab in our DFT code, 4 runs (72 to 147 atoms): 50 to 647 s each on 16 vCPUs (AMD EPYC, Intel Xeon).", "r²SCAN+rVV10 single point of a slab in our DFT code, 3 runs (72 to 147 atoms): 62 to 430 s each on 16 vCPUs (AMD EPYC, Intel Xeon)."]}